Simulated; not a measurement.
{"formula": "Ba2Pt6SiSb", "space_group": "C2/m", "property": "Mössbauer parameters", "of": {"nucleus": "121Sb"}, "method": {"name": "r²SCAN", "program": "dft", "known_error": "In our tests its isomer shifts missed 16 measured ones by 0.5 mm/s on average, and its quadrupole couplings missed 83 measured ones of various elements, three of them Sb's, by 10% in the median."}, "notes": ["The parameters are for atoms at rest. Velocities are for the γ ray of 37.13 keV. The coupling is eQVzz, for the ground level's tabulated quadrupole moment Q of −543 mb (Stone, IAEA, INDC(NDS)-0833, 2021).", "The isomer shift is against InSb, from the density at the nucleus by a straight line that is fitted to the measured shifts of 16 sites. In our tests that line put InSb itself at +0.47 mm/s, and not at zero. How well it ranks similar crystals hasn't been tested.", "Spin–orbit coupling is left out, which can move the gradients at and beside Pt and Sb. In our tests it moved some heavy elements' by next to nothing, and Bi's in Bi₂Se₃ by over half."], "structure": {"cell": {"a": 12.163, "b": 5.738, "c": 8.222, "beta": 128.26}, "sites": [["Ba", "4i", 0.2514, 0, 0.6895], ["Pt", "4i", 0.244, 0, 0.1335], ["Pt", "8j", 0.0395, 0.244, 0.8007], ["Si", "2a", 0, 0, 0], ["Sb", "2d", 0, 0.5, 0.5]], "relaxed_in": "r²SCAN", "starting_structure": "a calculated one from the Alexandria database"}, "values": {"sites": {"Sb": {"isomer_shift_mm_per_s": 2.69, "quadrupole_coupling_mm_per_s": -2.35, "Vzz_1e21_V_per_m2": 5.36, "asymmetry": 0.51, "Vzz_axis": "at 58° to its shortest bond (to Pt)"}}}, "ground_state": {"method": "r²SCAN", "program": "dft", "energy_above_hull_meV_per_atom": 39, "magnetic_order": "none"}, "notes_on_the_results": {"notes": ["By Löwdin's projections, Sb's valence shell holds 1.49 s and 3.49 p electrons, of which the p orbital along the axis of Vzz holds 1.15 electrons, and the two across it 1.17 each on average. These counts move charge from anions to cations, so they compare only between sites with like neighbours, and to about 0.03 electron. In our tests an imbalance of under 0.2 electron followed the gradient poorly. In a few test crystals an s electron was worth about −19 mm/s of shift, and a p electron +1."]}, "run_times": {"this_property": ["r²SCAN single point with electric field gradients, 2 runs (10 atoms): 21 s (864 k-points) and 45 s (1,764 k-points) on 16 vCPUs (AMD EPYC).", "r²SCAN single point (10 atoms, 400 k-points): 19 s on 16 vCPUs (AMD EPYC).", "Together these used 23 vCPU-minutes."]}}